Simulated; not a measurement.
{"formula": "Ba6MgIn3", "space_group": "P2_1/m", "property": "plasma frequency and Fermi velocity", "method": {"name": "r²SCAN", "program": "The DFT code and BoltzTraP2 26.3.1", "known_error": "In our tests on 28 metals, its plasma frequencies missed the measured ones by 13% in the median and were mostly too high, most of all in the magnets Fe and FeSn, at 1.7 and 2.6 times the measured."}, "notes": ["BoltzTraP2 interpolated the bands from 1376 irreducible k-points. The sums over the Fermi surface are at 300 K, without spin–orbit coupling. The plasma frequency is Drude's, unscreened. All electrons are taken to have one mean free path λ, which isn't calculated. Correlations that make electrons heavier are left out."], "values": {"plasma_frequency_eV": 1.6, "rms_fermi_velocity_1e5_m_per_s": 2.36, "resistivity_times_mean_free_path_1e-16_ohm_m2": 48.4, "lowest_plasma_frequency_eV": 1.17, "highest_plasma_frequency_eV": 1.86, "resistivity_times_mean_free_path_along_best_axis_1e-16_ohm_m2": 38.7, "resistivity_times_mean_free_path_along_worst_axis_1e-16_ohm_m2": 81.8}, "structure": {"cell": {"a": 10.925, "b": 5.953, "c": 13.564, "beta": 106.95}, "sites": [["Ba", "2e", 0.0292, 0.25, 0.4169], ["Ba", "2e", 0.2315, 0.25, 0.9995], ["Ba", "2e", 0.3698, 0.25, 0.3435], ["Ba", "2e", 0.3908, 0.25, 0.6222], ["Ba", "2e", 0.6773, 0.25, 0.1978], ["Ba", "2e", 0.8558, 0.25, 0.8195], ["Mg", "2e", 0.5322, 0.25, 0.9083], ["In", "2e", 0.1257, 0.25, 0.7279], ["In", "2e", 0.7166, 0.25, 0.523], ["In", "2e", 0.9675, 0.25, 0.1349]], "relaxed_in": "r²SCAN", "starting_structure": "a calculated one from the Alexandria database"}, "ground_state": {"method": "r²SCAN", "program": "dft", "energy_above_hull_meV_per_atom": 68, "magnetic_order": "none"}, "notes_on_the_results": {"notes": ["The plasma frequency is 1.86 eV along b, 1.69 at 18° from the normal to the bc plane and 1.17 at 18° from c, with a root mean square of 1.60. On their own k-mesh, these sums have 0.75 states per eV and atom at the Fermi level.", "The resistivity times λ is 38.7 × 10⁻¹⁶ Ω m² along b, 41.9 at 19° from the normal to the bc plane and 81.8 at 19° from c, with a harmonic mean of 48.4."]}, "run_times": {"this_property": ["r²SCAN single point with band energies, 9 runs (20 atoms, 60 k-points): from 28 s (bands at 33 k-points) to 3.6 min (bands at 1,376 k-points) on 16 vCPUs, summing to 16 min.", "BoltzTraP2, band interpolation and Boltzmann transport, 5 runs (20 atoms, 12 bands): from 2 s (33 irreducible k-points) to 9 s (1,376 irreducible k-points) on 4 vCPUs (Intel Xeon), summing to 21 s.", "Together these used 4.3 vCPU-hours."]}}